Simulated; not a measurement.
{"formula": "BiInS2", "space_group": "C2/m", "property": "surface energy and work function", "of": {"face": "(2 0 -1)", "terminations": ["InS2, with Bi at 1.59 Å beneath it as cut", "Bi, with InS2 at 0.97 Å beneath it as cut"]}, "method": {"name": "r²SCAN+rVV10 on a slab", "program": "dft"}, "notes": ["The cut breaks 4.8 In–S (2.55 to 2.61 Å) and 2.4 Bi–S (2.70 Å) bonds per nm², for the two new faces together.", "The slab's two sides differ, so its energy and stress are their means, and any pair of numbers is in the order of the terminations.", "The slab is bare and stoichiometric. A learned potential (PET-OMat) chose its cut and starting positions, from which r²SCAN+rVV10 relaxed it, with its middle held.", "The values leave out spin–orbit coupling."], "caution": "Some of these results are doubtful; see the notes after them.", "structure": {"cell": {"a": 16.721, "b": 3.987, "c": 6.389, "beta": 91.21}, "sites": [["Bi", "4i", 0.2466, 0, 0.6823], ["In", "2a", 0, 0, 0], ["In", "2d", 0, 0.5, 0.5], ["S", "4i", 0.0852, 0, 0.6631], ["S", "4i", 0.4156, 0, 0.828]], "relaxed_in": "r²SCAN+rVV10", "starting_structure": "a calculated one from the Alexandria database", "slab": {"atoms": 24, "thickness_A": 15.4, "surface_cell": {"a": 3.99, "b": 10.6, "gamma": 79.2}}}, "values": {"mean_surface_energy_J_per_m2": null, "work_function_eV": null}, "ground_state": {"method": "r²SCAN+rVV10", "program": "dft", "energy_above_hull_meV_per_atom": 32, "magnetic_order": "none"}, "notes_on_the_results": {"notes": ["More than 3.5 Å below the face, neighbouring atoms move 0.5 Å against each other as the slab relaxes, so it may no longer be a piece of this crystal. So its figures are unreliable, and none is given as a value.", "The remaining notes are on the crystal's structure and ground state.", "Spin–orbit coupling takes the ground state's density of states at the Fermi level from 0.03 to 0.06 per eV per atom."], "on_the_method": {"known_error": "None applies, since it gives no value."}}, "run_times": {"this_property": ["The learned potential PET-OMat, first guess at the structure, which DFT may not use (8 atoms): 8 s on 4 vCPUs (AMD EPYC).", "The learned potential PET-OMat, screening and relaxations of candidate slabs, 4 runs (at most 112 atoms): from 45 s (1 face) to 7.8 min (15 faces) on 16 vCPUs, summing to 10 min.", "r²SCAN+rVV10 relaxation in a fixed cell, 5 runs (cell with vacuum): from 71 s (32 atoms, 30 k-points, 10 steps) to 1.9 min (48 atoms, 25 k-points, 8 steps) on 16 vCPUs (AMD EPYC), summing to 7.1 min.", "r²SCAN+rVV10 single point, 10 runs: from 25 s (8 atoms, 1,078 k-points) to 96 s (48 atoms, 49 k-points, cell with vacuum) on 16 vCPUs (AMD EPYC), summing to 8.4 min.", "Together these used 7.0 vCPU-hours.", "These runs were for 5 cuts of its faces together."]}}